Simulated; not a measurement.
{"material": "amorphous Fe₃₀Ni₃₀Co₂₈Zr₁₂", "nominal_atomic_percent": {"Co": 28.0, "Fe": 30.0, "Ni": 30.0, "Zr": 12.0}, "how_its_cells_were_made": "The learned potential PET-OMat-S 1.0 cooled 4 melts of about 100 atoms (starting temperature 1600 to 1800 K) at 12 to 42 K/ps, with its pressure corrected to DFT's, to 45% of their starting temperature, and then to 300 K in a few ps. VASP, in r²SCAN at one k-point, with collinear spin from a ferromagnetic start, then relaxed each glass's atoms and volume at 0 K. So fast a quench leaves more disorder than a real glass has, and the composition may really crystallise or unmix.", "cell": "Number 3 of 4. One cell's values scatter about the glass's.", "atoms_in_the_cell": {"Co": 28, "Fe": 30, "Ni": 30, "Zr": 12}, "structure": {"method": "A learned potential's quench, relaxed in r²SCAN by VASP.", "cubic_cell_side_angstrom": 10.794, "positions_angstrom": {"Co": [[7.61, 0.09, 4.87], [5.03, 6.77, 2.83], [6.77, 9.31, 8.51], [6.08, 10.42, 6.56], [6.17, 3.75, 5.51], [4.38, 10.7, 8.16], [4.1, 9.94, 5.53], [3.5, 7.62, 4.83], [6.62, 3.34, 8.33], [10.48, 2.07, 2.34], [6.82, 2.3, 3.81], [7.12, 5.61, 6.66], [6.28, 4.74, 2.78], [0.8, 2.49, 6.83], [3.54, 2.85, 0.75], [0.5, 6.12, 2.6], [2.91, 5.83, 3.12], [10.0, 7.19, 9.86], [7.62, 7.09, 8.39], [0.14, 7.89, 1.05], [9.77, 10.78, 3.81], [2.48, 4.2, 7.77], [2.09, 6.56, 0.5], [8.36, 10.63, 7.33], [9.08, 2.3, 4.04], [5.04, 5.77, 4.97], [1.03, 5.99, 8.87], [7.48, 8.51, 6.22]], "Fe": [[7.92, 0.61, 2.39], [8.17, 8.9, 3.77], [4.84, 2.19, 7.38], [9.94, 4.28, 2.26], [6.0, 3.88, 0.24], [0.12, 3.74, 8.79], [4.83, 1.6, 10.03], [10.63, 9.7, 10.41], [3.58, 6.2, 9.36], [7.99, 8.15, 10.53], [3.76, 8.68, 9.38], [4.29, 3.8, 9.34], [0.71, 5.2, 6.67], [7.25, 1.81, 6.45], [4.25, 7.68, 0.89], [9.07, 9.38, 1.56], [5.76, 1.89, 1.62], [3.9, 9.29, 2.85], [3.21, 0.63, 3.96], [2.41, 9.16, 0.61], [2.08, 4.3, 10.2], [5.74, 8.62, 4.48], [7.87, 3.25, 1.85], [4.69, 4.8, 7.1], [2.61, 6.77, 7.15], [3.63, 0.52, 1.4], [7.51, 1.97, 10.53], [4.02, 5.17, 1.0], [2.68, 0.73, 6.6], [9.27, 8.62, 8.12]], "Ni": [[1.66, 4.2, 1.72], [6.35, 6.21, 0.71], [0.46, 7.83, 7.09], [9.06, 1.98, 8.62], [10.79, 5.32, 0.29], [2.0, 7.97, 2.71], [6.64, 0.91, 8.63], [0.97, 1.26, 4.67], [5.09, 1.41, 5.18], [2.57, 9.18, 7.35], [2.04, 2.0, 2.49], [8.3, 4.55, 4.14], [10.45, 8.27, 3.42], [1.4, 8.28, 9.33], [2.85, 5.15, 5.44], [9.79, 3.09, 0.11], [1.22, 6.72, 4.78], [9.68, 9.4, 5.75], [9.72, 1.17, 5.99], [3.14, 2.83, 5.78], [2.37, 10.58, 9.5], [8.49, 10.47, 9.7], [2.69, 2.03, 8.65], [5.7, 10.79, 3.2], [7.07, 6.69, 4.32], [5.93, 5.53, 9.03], [5.71, 7.68, 9.82], [9.63, 5.96, 7.83], [9.51, 0.82, 0.61], [6.56, 8.44, 2.04]], "Zr": [[9.45, 6.73, 5.36], [5.12, 7.66, 7.12], [1.15, 1.73, 10.7], [8.53, 6.51, 2.07], [1.4, 9.36, 5.07], [5.99, 10.15, 0.24], [9.06, 3.72, 6.58], [8.35, 4.88, 9.83], [0.27, 10.75, 7.89], [0.83, 3.88, 4.31], [4.11, 3.45, 3.44], [0.88, 10.42, 2.22]]}}, "density": {"method": "The volume that VASP's r²SCAN gave after the learned potential's quench.", "known_error": "Against 31 measured amorphous metals it was 3% high on average, and its root-mean-square error in a change was 9%.", "g_per_cm3": 8.16}}